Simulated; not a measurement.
{"formula": "HgSe", "space_group": "F-43m", "property": "the elastic constants, and the bulk, shear and Young's moduli", "method": {"name": "small strains, starting from the crystal as relaxed in LDA", "program": "our DFT code", "run_in": "LDA", "as_run": ["Our DFT code strained the relaxed crystal, in LDA."], "in_general": "The cell is strained slightly along each independent direction, its atoms are relaxed, and the elastic constants are read from the stresses, in the ground state's own method and magnetic order. The moduli are Hill's means for a dense polycrystal at 0 K. They say how a perfect crystal gives at first, and nothing of when it yields or breaks. Our DFT code, VASP or ABINIT gives the forces and stresses, and our own scripts fit the constants to them. Outside our DFT code they also relax the atoms, and they correct VASP's stress for its cutoff."}, "notes": ["Our DFT code strained the relaxed crystal, in LDA."], "values": {"bulk_modulus_in_GPa": 58, "shear_modulus_in_GPa": 15, "Young's_modulus_in_GPa": 41}, "structure": {"cell": {"a": 6.063}, "sites": [["Hg", "4a", 0, 0, 0], ["Se", "4c", 0.25, 0.25, 0.25]], "relaxed_in": "LDA", "starting_structure": "a measured one from the Crystallography Open Database"}, "notes_on_the_results": {"notes": ["Elastic constants in GPa (atoms relaxed under strains of about 2%): C₁₁ = 68.1, C₁₂ = 52.6, C₄₄ = 23.3.", "A polycrystal, by Hill's mean: bulk modulus 57.8 GPa, shear modulus 15.0 GPa, Young's modulus 41.4 GPa, Poisson's ratio 0.38."]}, "run_times": {"this_calculation": ["Our DFT code, LDA relaxation in a fixed cell for the elastic constants, 2 runs (2 atoms, 19×19×19 k-mesh, 3 steps): 17 to 18 s each on 16 vCPUs (Intel Xeon)."]}}